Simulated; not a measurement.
{"formula": "Y2Fe15Al2", "space_group": "R-3m", "property": "Bader charges", "method": {"name": "r²SCAN, with Bader's analysis of the density", "program": "our DFT code", "known_error": "In our tests on over 100 crystals, our DFT code's and VASP's mean charges of an element differed by 0.01 e in the median, and by about 0.3 e at most, in perchlorates, where our DFT code's match a calculation with all the electrons."}, "notes": ["Sites are numbered by element in the order of the structure's list, and are given only where an element's atoms differ by 0.05 e or more.", "A Bader charge is not an oxidation state: in a salt it's usually smaller, and in an alloy it also counts how the atoms share the space.", "Our own script averages the atoms' charges, and gives any maximum of the density on a bond between two like atoms of a non-metal or metalloid to those atoms.", "Electrons between the atoms, as in an electride, count as an atom's unless the density has a maximum there.", "The remaining notes are on the crystal's structure and ground state.", "r²SCAN puts the magnetic metals Cr, Fe and Co too low in energy beside many of their compounds, so one that has been made can seem unstable, most of all where that element is among its competing phases.", "r²SCAN can give a metal moments that are too large, or that the real one lacks, and can choose the wrong order."], "structure": {"cell": {"a": 8.589, "c": 12.495}, "sites": [["Y", "6c", 0, 0, 0.3474], ["Fe", "9d", 0.5, 0, 0.5], ["Fe", "18f", 0.2955, 0, 0], ["Fe", "18h", 0.1667, 0.8333, 0.4902], ["Al", "6c", 0, 0, 0.1035]], "relaxed_in": "r²SCAN", "starting_structure": "a calculated one from the Alexandria database"}, "values": {"mean_charges_e": {"Y": 1.65, "Fe": -0.34, "Al": 0.92}, "charges_of_unlike_sites_e": {"Fe1": -0.58, "Fe2": -0.22, "Fe3": -0.35}, "mean_basin_volumes_Å3": {"Y": 14.8, "Fe": 14.4, "Al": 10.6}}, "ground_state": {"method": "r²SCAN", "program": "our DFT code", "energy_above_hull_meV_per_atom": 60, "magnetic_order": "ferromagnetic"}, "run_times": {"this_property": ["Our DFT code, r²SCAN single point with Bader charges (19 atoms, 400 k-points, spin-polarised): 60 s on 16 vCPUs (AMD EPYC)."]}}